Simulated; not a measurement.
{"series": "Ions by the loss of H from SiH₄₋ₙ(OMe)ₙ, in the gas", "what_changes": "the number of H ligands that OMe replaces, n", "about": "These values are gathered from the members' own records, and the series may have further members that aren't given here. A pair of members is compared in the methods that have both. The methods disagree on it if two put it in opposite orders, each by more than any stated margin, and it's otherwise too close to tell if one is within that margin. Signs are counted likewise. A percentage is null where the mean size is within the margin. Agreement between methods doesn't show that they're right.", "quantities": [{"quantity": "the threshold at 0 K of dissociative attachment, with the electron on what is lost, in eV", "methods_and_checks": ["A threshold is the least energy that an electron has to bring for the parts at rest, with no barrier or resonance calculated, and a negative one means that the step gives out energy. Single points in PySCF, in a triple-zeta basis with diffuse functions (quadruple zeta for CCSD(T)), on ωB97X-D3(BJ) structures, with a shared spin–orbit shift and, unless the value is vertical, zero-point energy. A member may never have been made. Each ion has the lowest form that any start reached. Other isomers weren't searched for, and may lie lower. Thresholds of attachment aren't checked against measurements."], "members": [{"member": "e⁻ + SiH4 → SiH3 + H⁻", "ωB97M-V": 3.16, "PBE0-D3(BJ)": 3.12, "r²SCAN-D4": 3.03, "B2GP-PLYP-D3(BJ)": 3.31, "CCSD(T)": 3.17}, {"member": "e⁻ + SiH3(OMe) → SiH2(OMe) + H⁻", "ωB97M-V": 3.18, "PBE0-D3(BJ)": 3.13, "r²SCAN-D4": 3.04, "B2GP-PLYP-D3(BJ)": 3.33, "CCSD(T)": 3.22}, {"member": "e⁻ + SiH2(OMe)2 → SiH(OMe)2 + H⁻", "ωB97M-V": 3.29, "PBE0-D3(BJ)": 3.23, "r²SCAN-D4": 3.13, "B2GP-PLYP-D3(BJ)": 3.43, "CCSD(T)": 3.34}, {"member": "e⁻ + SiH(OMe)3 → Si(OMe)3 + H⁻", "ωB97M-V": 3.41, "PBE0-D3(BJ)": 3.33, "r²SCAN-D4": 3.22, "B2GP-PLYP-D3(BJ)": 3.53, "CCSD(T)": 3.43}], "agreement": {"margin": 0.05, "all methods": {"on_each_member's_sign": {"agree": 4, "disagree": 0}, "on_each_pair's_order": {"agree": 5, "disagree": 0, "too_close_to_tell": 1}}, "PBE0-D3(BJ) against ωB97M-V": {"on_each_member's_sign": {"agree": 4, "disagree": 0}, "on_each_pair's_order": {"agree": 5, "disagree": 0, "too_close_to_tell": 1}, "mean_difference": -0.0575, "mean_absolute_difference_as_percent_of_the_mean_size": 1.8, "mean_absolute_difference_in_changes_between_members_as_percent_of_their_mean_size": 15.1}, "r²SCAN-D4 against ωB97M-V": {"on_each_member's_sign": {"agree": 4, "disagree": 0}, "on_each_pair's_order": {"agree": 5, "disagree": 0, "too_close_to_tell": 1}, "mean_difference": -0.155, "mean_absolute_difference_as_percent_of_the_mean_size": 4.8, "mean_absolute_difference_in_changes_between_members_as_percent_of_their_mean_size": 23.3}, "B2GP-PLYP-D3(BJ) against ωB97M-V": {"on_each_member's_sign": {"agree": 4, "disagree": 0}, "on_each_pair's_order": {"agree": 5, "disagree": 0, "too_close_to_tell": 1}, "mean_difference": 0.14, "mean_absolute_difference_as_percent_of_the_mean_size": 4.3, "mean_absolute_difference_in_changes_between_members_as_percent_of_their_mean_size": 11.6}, "CCSD(T) against ωB97M-V": {"on_each_member's_sign": {"agree": 4, "disagree": 0}, "on_each_pair's_order": {"agree": 5, "disagree": 0, "too_close_to_tell": 1}, "mean_difference": 0.03, "mean_absolute_difference_as_percent_of_the_mean_size": 0.9, "mean_absolute_difference_in_changes_between_members_as_percent_of_their_mean_size": 16.3}}}, {"quantity": "the threshold at 0 K of dissociative ionisation, in eV", "methods_and_checks": ["A threshold is the least energy that an electron has to bring for the parts at rest, with no barrier or resonance calculated, and a negative one means that the step gives out energy. Single points in PySCF, in a triple-zeta basis with diffuse functions (quadruple zeta for CCSD(T)), on ωB97X-D3(BJ) structures, with a shared spin–orbit shift and, unless the value is vertical, zero-point energy. A member may never have been made. Each ion has the lowest form that any start reached. Other isomers weren't searched for, and may lie lower. The check that follows covers only the members that are marked as within it. On 16 measured thresholds of dissociative ionisation (of halomethanes, three hydrides and three carbonyls), ωB97M-V is off by a mean of 0.25 eV (2.1%), which passes the limit of 3% that was set beforehand, as do its trends."], "members": [{"member": "e⁻ + SiH4 → SiH3⁺ + H + 2 e⁻", "ωB97M-V": 11.89, "PBE0-D3(BJ)": 11.93, "r²SCAN-D4": 12.05, "B2GP-PLYP-D3(BJ)": 11.83, "CCSD(T)": 11.99}, {"member": "e⁻ + SiH3(OMe) → SiH2(OMe)⁺ + H + 2 e⁻", "ωB97M-V": 10.84, "PBE0-D3(BJ)": 10.83, "r²SCAN-D4": 10.89, "B2GP-PLYP-D3(BJ)": 10.77, "CCSD(T)": 10.92}, {"member": "e⁻ + SiH2(OMe)2 → SiH(OMe)2⁺ + H + 2 e⁻", "ωB97M-V": 10.29, "PBE0-D3(BJ)": 10.26, "r²SCAN-D4": 10.31, "B2GP-PLYP-D3(BJ)": 10.2, "CCSD(T)": 10.37}, {"member": "e⁻ + SiH(OMe)3 → Si(OMe)3⁺ + H + 2 e⁻", "ωB97M-V": 10.12, "PBE0-D3(BJ)": 10.08, "r²SCAN-D4": 10.11, "B2GP-PLYP-D3(BJ)": 10.02, "CCSD(T)": 10.18}], "agreement": {"margin": 0.05, "all methods": {"on_each_member's_sign": {"agree": 4, "disagree": 0}, "on_each_pair's_order": {"agree": 6, "disagree": 0}}, "PBE0-D3(BJ) against ωB97M-V": {"on_each_member's_sign": {"agree": 4, "disagree": 0}, "on_each_pair's_order": {"agree": 6, "disagree": 0}, "mean_difference": -0.01, "mean_absolute_difference_as_percent_of_the_mean_size": 0.3, "mean_absolute_difference_in_changes_between_members_as_percent_of_their_mean_size": 4.4}, "r²SCAN-D4 against ωB97M-V": {"on_each_member's_sign": {"agree": 4, "disagree": 0}, "on_each_pair's_order": {"agree": 6, "disagree": 0}, "mean_difference": 0.055, "mean_absolute_difference_as_percent_of_the_mean_size": 0.6, "mean_absolute_difference_in_changes_between_members_as_percent_of_their_mean_size": 9.2}, "B2GP-PLYP-D3(BJ) against ωB97M-V": {"on_each_member's_sign": {"agree": 4, "disagree": 0}, "on_each_pair's_order": {"agree": 6, "disagree": 0}, "mean_difference": -0.08, "mean_absolute_difference_as_percent_of_the_mean_size": 0.7, "mean_absolute_difference_in_changes_between_members_as_percent_of_their_mean_size": 2.4}, "CCSD(T) against ωB97M-V": {"on_each_member's_sign": {"agree": 4, "disagree": 0}, "on_each_pair's_order": {"agree": 6, "disagree": 0}, "mean_difference": 0.08, "mean_absolute_difference_as_percent_of_the_mean_size": 0.7, "mean_absolute_difference_in_changes_between_members_as_percent_of_their_mean_size": 2.0}}}, {"quantity": "the threshold at 0 K of dissociative attachment, with the electron on what remains, in eV", "methods_and_checks": ["A threshold is the least energy that an electron has to bring for the parts at rest, with no barrier or resonance calculated, and a negative one means that the step gives out energy. Single points in PySCF, in a triple-zeta basis with diffuse functions (quadruple zeta for CCSD(T)), on ωB97X-D3(BJ) structures, with a shared spin–orbit shift and, unless the value is vertical, zero-point energy. A member may never have been made. Each ion has the lowest form that any start reached. Other isomers weren't searched for, and may lie lower. Thresholds of attachment aren't checked against measurements."], "members": [{"member": "e⁻ + SiH4 → SiH3⁻ + H", "ωB97M-V": 2.47, "PBE0-D3(BJ)": 2.39, "r²SCAN-D4": 2.44, "B2GP-PLYP-D3(BJ)": 2.57, "CCSD(T)": 2.52}, {"member": "e⁻ + SiH3(OMe) → SiH2(OMe)⁻ + H", "ωB97M-V": 2.56, "PBE0-D3(BJ)": 2.5, "r²SCAN-D4": 2.56, "B2GP-PLYP-D3(BJ)": 2.67, "CCSD(T)": 2.63}, {"member": "e⁻ + SiH2(OMe)2 → SiH(OMe)2⁻ + H", "ωB97M-V": 2.68, "PBE0-D3(BJ)": 2.64, "r²SCAN-D4": 2.71, "B2GP-PLYP-D3(BJ)": 2.79, "CCSD(T)": 2.76}, {"member": "e⁻ + SiH(OMe)3 → Si(OMe)3⁻ + H", "ωB97M-V": 2.64, "PBE0-D3(BJ)": 2.61, "r²SCAN-D4": 2.67, "B2GP-PLYP-D3(BJ)": 2.75, "CCSD(T)": 2.72}], "agreement": {"margin": 0.05, "all methods": {"on_each_member's_sign": {"agree": 4, "disagree": 0}, "on_each_pair's_order": {"agree": 5, "disagree": 0, "too_close_to_tell": 1}}, "PBE0-D3(BJ) against ωB97M-V": {"on_each_member's_sign": {"agree": 4, "disagree": 0}, "on_each_pair's_order": {"agree": 5, "disagree": 0, "too_close_to_tell": 1}, "mean_difference": -0.0525, "mean_absolute_difference_as_percent_of_the_mean_size": 2.0, "mean_absolute_difference_in_changes_between_members_as_percent_of_their_mean_size": 23.9}, "r²SCAN-D4 against ωB97M-V": {"on_each_member's_sign": {"agree": 4, "disagree": 0}, "on_each_pair's_order": {"agree": 5, "disagree": 0, "too_close_to_tell": 1}, "mean_difference": 0.0075, "mean_absolute_difference_as_percent_of_the_mean_size": 0.9, "mean_absolute_difference_in_changes_between_members_as_percent_of_their_mean_size": 29.6}, "B2GP-PLYP-D3(BJ) against ωB97M-V": {"on_each_member's_sign": {"agree": 4, "disagree": 0}, "on_each_pair's_order": {"agree": 5, "disagree": 0, "too_close_to_tell": 1}, "mean_difference": 0.107, "mean_absolute_difference_as_percent_of_the_mean_size": 4.2, "mean_absolute_difference_in_changes_between_members_as_percent_of_their_mean_size": 4.2}, "CCSD(T) against ωB97M-V": {"on_each_member's_sign": {"agree": 4, "disagree": 0}, "on_each_pair's_order": {"agree": 5, "disagree": 0, "too_close_to_tell": 1}, "mean_difference": 0.07, "mean_absolute_difference_as_percent_of_the_mean_size": 2.7, "mean_absolute_difference_in_changes_between_members_as_percent_of_their_mean_size": 14.1}}}]}